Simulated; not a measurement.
{"title": "The residual resistivity of Al5Mo (space group R-3c) with Al on sites of Mo, 6.2 for each 100 of all its sites, which is 38% of its Mo sites", "composition, at.%": {"Al": 89.6, "Mo": 10.4}, "the perfect crystal": "Al5Mo (space group R-3c), R-3c (167)", "series": ["The residual resistivity of Al5Mo (space group R-3c) with Al on sites of Mo", "The residual resistivity of Al5Mo (space group R-3c) with defects, about 6 for each 100 of all the crystal's sites", "The residual resistivity of aluminides with Al on sites of the other element, about 6 for each 100 of all the crystal's sites"], "method": "The Kubo–Greenwood formula, summed by our own script on the levels and velocities of plane-wave PAW DFT in VASP 6.6.1, in r²SCAN, PBEsol and LDA, all on structures that PBEsol relaxed at 400 eV on 2×2×2 k-points. Each method has one self-consistent run on each cell, on 8 other inequivalent k-points, at 400 eV, with a Gaussian smearing of 0.1 eV and the PBE PAW datasets Al and Mo. The runs have no spin, and no moments were tried. A periodic cell conducts perfectly by itself, so each one's conductivity, as a mean over directions, was summed with an added scattering rate η of 0.1 to 0.5 eV (a Lorentzian's half width), and fitted to 1/(ρ + aη) + cη. The result is the cells' mean ρ, and the extrapolation is our own. The atoms are at rest, so it leaves out phonons, as well as grain boundaries, surfaces, spin–orbit coupling and localisation beyond the cell.", "structures found by": "Three supercells of different shapes each had 160 Al and 32 Mo sites. In each, 12 random Mo atoms were replaced by Al. Each cell was shaken and relaxed on the learned potential PET-MAD, and PBEsol then relaxed its atoms and its cell. The disorder is frozen in, and wasn't annealed. We didn't calculate whether the crystal would hold so much, or would hold it in this form, so a real film may instead have other defects, clusters or a second phase.", "our tests": "We compared about 680 of our results with about 3 defects for each 100 sites, in PBEsol, with the dilute limit by another method and program, which they needn't match exactly. In hosts with ample carriers, about 530 defects with no spin gave a median of 0.99 times that limit, with four fifths between 0.78 and 1.22 times, and all between 0.3 and 2.5. Another 70 weak scatterers, whose limit is under 5 µΩ·cm, gave 0.8 to 2.3 times, and 34 that were run with spin 0.2 to 1.9. In semimetals and other hosts with few carriers, 46 gave 0.1 to 3.3 times. That leaves out the cases that we call unresolved and ten whose guests lay in another place, and no larger amount was compared. The functionals share these errors, so their spread is no bound on them.", "lab check": "This method narrowly passed its lab check on crystals. r²SCAN (or PBEsol, for three with moments) was off by a factor of 1.32 on average, where our limit for passing is 1.35, against the measured residual resistivities of 21 crystals with 2 to 26% of vacancies or solutes. It gave 0.6 to 1.3 times the measured value, but 3.5 times for one nitride whose perfect crystal is unstable. It put in the right order all ten pairs that differ only in amount, and whose measured values differ by over 20%. None had interstitials or exchanged atoms, and none was of NiAl, TiN, Ru, Mo, Rh or Ir.", "results": {"r²SCAN": {"the residual resistivity, in µΩ·cm": 103, "the same from each cell alone, µΩ·cm": [106, 96.5, 105], "the same from η of 0.2 to 0.6 eV, µΩ·cm": 105, "the same for the perfect crystal, which should give zero, µΩ·cm": 1.4, "states at the Fermi level, per eV and atom": 0.35, "the perfect crystal's states there": 0.25}, "PBEsol": {"the residual resistivity, in µΩ·cm": 100, "the same from each cell alone, µΩ·cm": [103, 96.6, 101], "the same from η of 0.2 to 0.6 eV, µΩ·cm": 102, "the same for the perfect crystal, which should give zero, µΩ·cm": 1.6, "states at the Fermi level, per eV and atom": 0.39, "the perfect crystal's states there": 0.26}, "LDA": {"the residual resistivity, in µΩ·cm": 99.5, "the same from each cell alone, µΩ·cm": [102, 96.4, 100], "the same from η of 0.2 to 0.6 eV, µΩ·cm": 102, "the same for the perfect crystal, which should give zero, µΩ·cm": 1.6, "states at the Fermi level, per eV and atom": 0.39, "the perfect crystal's states there": 0.26}}, "the methods' range, as % of their mean": 3, "the resistivity over the number of defects for each 100 of all the sites, µΩ·cm": {"r²SCAN": 16, "PBEsol": 16, "LDA": 16}, "each element's rough share of the states at the Fermi level within the atoms' spheres, in r²SCAN, %": {"Al": 44, "Mo": 56}, "the relaxed cells, in PBEsol": {"density, g/cm³": 3.65, "the perfect crystal's density, g/cm³": 4.21, "swelling over the perfect crystal with as many sites, % by volume (unsure by 0.5 points or more)": 2.6, "the largest principal strain of any cell against the perfect crystal, at equal volumes, % (unsure by up to 2 points)": 1.9, "rms move of the atoms from their sites, Å": 0.06, "shortest and typical distance from an atom of the first element to the nearest of the second, Å": {"Mo–Mo": [4.83, 4.88], "Mo–Al": [2.67, 2.73], "Al–Al": [2.69, 2.74]}}, "the first cell": {"vectors, Å": [[-9.787, 5.668, 8.958], [-9.778, -5.661, -8.952], [0.001, -11.366, 8.978]], "atoms, Å": [["Al", -7.28, -12.75, 4.53], ["Al", -6.55, -2.79, 2.28], ["Al", -8.13, -0.1, 6.75], ["Al", -7.3, -1.38, -0.04], ["Al", -8.19, -2.85, 6.69], ["Al", -17.07, -7.12, 4.48], ["Al", -6.53, 0.01, 2.27], ["Al", -7.3, -1.46, 9.03], ["Al", -5.74, -1.48, 6.75], ["Al", -8.94, -1.39, 2.25], ["Al", -9.78, -8.57, 4.51], ["Al", -8.99, -9.89, 11.19], ["Al", -10.54, -7.12, 15.66], ["Al", -9.83, -8.5, 8.92], ["Al", -10.58, 1.43, 6.7], ["Al", -9.83, -8.5, -4.51], ["Al", -8.95, -7.13, 11.25], ["Al", -9.87, 2.85, 8.97], ["Al", -8.15, 2.79, 6.68], ["Al", -11.37, -8.49, 11.21], ["Al", -9.77, -8.57, -0.01], ["Al", -12.28, -4.27, 4.52], ["Al", -11.46, -5.64, 11.23], ["Al", -3.22, -8.56, 6.74], ["Al", -12.28, -4.3, 8.97], ["Al", -3.3, -11.33, 6.74], ["Al", -12.22, -4.3, -4.57], ["Al", -11.35, -2.87, 11.26], ["Al", -2.45, -9.97, 9.01], ["Al", -0.86, -10.0, 6.75], ["Al", -4.06, -9.89, 2.29], ["Al", -12.24, -7.09, 13.51], ["Al", -1.7, -2.9, 2.25], ["Al", -12.98, -5.64, -2.27], ["Al", -2.44, -1.41, -0.07], ["Al", -13.02, -8.43, -2.19], ["Al", -12.29, -7.13, 4.45], ["Al", -11.34, -5.72, -6.74], ["Al", -12.28, -7.07, 0.06], ["Al", -10.61, -7.15, -2.26], ["Al", -4.03, -1.39, 2.24], ["Al", -14.67, 0.05, 4.53], ["Al", -4.2, -7.1, 2.29], ["Al", -5.6, -4.3, 6.76], ["Al", -4.87, -5.7, -0.02], ["Al", -5.7, -7.07, 6.73], ["Al", -14.66, -11.27, 4.48], ["Al", -4.14, -4.32, 2.24], ["Al", -4.84, -5.66, 9.01], ["Al", -3.22, -5.75, 6.7], ["Al", -6.54, -5.66, 2.32], ["Al", -4.91, -8.55, 4.55], ["Al", -4.15, 1.39, 2.22], ["Al", -15.44, -1.43, -2.2], ["Al", -4.85, -8.57, 8.93], ["Al", -5.72, 1.43, 6.71], ["Al", -14.65, -2.85, 4.46], ["Al", -4.11, -7.13, 11.17], ["Al", -14.6, -2.8, -0.01], ["Al", -12.97, -2.88, -2.28], ["Al", -6.52, -8.5, 11.24], ["Al", -4.91, -8.52, 13.45], ["Al", -7.26, -4.23, 4.54], ["Al", -6.52, -5.74, 11.29], ["Al", -17.92, -8.46, 6.75], ["Al", -7.28, -4.26, 8.94], ["Al", -17.98, -11.25, 6.74], ["Al", -7.32, -4.22, -4.5], ["Al", -6.52, -2.94, 11.23], ["Al", -17.13, -9.91, 9.0], ["Al", -15.52, -9.97, 6.78], ["Al", -8.88, -4.31, 11.22], ["Al", -7.32, -4.25, 0.05], ["Al", -7.39, -7.06, 13.53], ["Al", -16.31, -2.79, 2.21], ["Al", -8.17, -5.68, -2.24], ["Al", -17.12, -1.32, -0.08], ["Al", -8.17, -8.51, -2.27], ["Al", -7.28, -7.15, 4.49], ["Al", -16.28, 0.01, 2.18], ["Al", -7.28, -7.14, 0.01], ["Al", -15.45, -1.42, 6.72], ["Al", -18.69, -1.42, 2.15], ["Al", -7.31, -7.11, 8.99], ["Al", -17.12, -1.42, 4.43], ["Al", -9.73, 0.02, 4.48], ["Al", -8.97, -1.4, 11.2], ["Al", -10.59, -9.98, -2.22], ["Al", -9.82, 0.05, 8.97], ["Al", -0.87, -7.15, 6.75], ["Al", -9.8, -11.32, 4.43], ["Al", -18.7, -4.22, 2.28], ["Al", -9.79, -11.44, 0.05], ["Al", -8.2, -11.37, -2.16], ["Al", -1.64, -5.66, 2.26], ["Al", -9.83, -11.35, 8.95], ["Al", -0.03, -5.73, 4.52], ["Al", -9.77, -2.95, 13.47], ["Al", -8.99, -4.31, -6.74], ["Al", -10.58, -12.77, 6.71], ["Al", -9.8, -14.23, 0.01], ["Al", -10.57, -4.2, -2.21], ["Al", -9.75, -2.8, 4.43], ["Al", -8.93, -12.86, 2.24], ["Al", -9.83, -2.84, 0.06], ["Al", -8.2, -2.82, -2.18], ["Al", -11.45, -14.14, 2.24], ["Al", -9.79, -2.85, 8.97], ["Al", -9.78, -14.18, 4.5], ["Al", -2.52, -4.23, 4.53], ["Al", -11.41, -11.32, 2.23], ["Al", -13.02, -8.52, 6.76], ["Al", -12.26, -9.97, -0.02], ["Al", -13.06, -11.36, 6.75], ["Al", -12.22, 1.49, 4.43], ["Al", -11.35, -8.52, 2.28], ["Al", -12.29, -9.9, 9.03], ["Al", -10.69, -9.99, 6.71], ["Al", -13.81, -9.85, 2.27], ["Al", -12.25, -12.7, 4.5], ["Al", -11.45, -2.86, 2.24], ["Al", -12.96, 0.04, 6.75], ["Al", -12.26, -1.44, 0.0], ["Al", -13.01, -2.75, 6.79], ["Al", -2.52, -7.16, 4.45], ["Al", -11.39, -0.05, 2.24], ["Al", -12.28, -1.39, 9.05], ["Al", -10.61, -1.42, 6.74], ["Al", -13.88, -1.36, 2.27], ["Al", -12.2, -1.37, 4.5], ["Al", -4.9, -0.08, 4.53], ["Al", -13.96, -7.08, 2.27], ["Al", -15.38, -4.19, 6.75], ["Al", -14.62, -5.69, -0.04], ["Al", -15.5, -7.03, 6.77], ["Al", -4.89, -11.36, 4.46], ["Al", -13.87, -4.25, 2.22], ["Al", -14.65, -5.69, 9.05], ["Al", -13.02, -5.75, 6.73], ["Al", -16.29, -5.6, 2.29], ["Al", -14.68, -8.5, 4.58], ["Al", -13.9, 1.4, 2.25], ["Al", -5.66, -1.46, -2.23], ["Al", -14.69, -8.51, 8.94], ["Al", -5.77, -4.22, -2.23], ["Al", -4.87, -2.84, 4.46], ["Al", -13.83, -7.16, 11.23], ["Al", -4.83, -2.79, 0.05], ["Al", -13.06, 2.8, 6.71], ["Al", -6.53, -14.15, 2.26], ["Al", -17.06, -4.26, 4.55], ["Al", -6.54, -11.36, 2.26], ["Al", -8.18, -8.53, 6.71], ["Al", -7.26, -9.98, -0.02], ["Al", -8.23, -11.34, 6.67], ["Al", -7.38, 1.37, 4.48], ["Al", -6.54, -8.58, 2.24], ["Al", -7.32, -9.97, 8.99], ["Al", -5.77, -9.97, 6.73], ["Al", -8.91, -9.91, 2.24], ["Al", -17.12, -4.21, -0.01], ["Al", -9.8, -5.69, -4.46], ["Al", -8.94, -7.08, 2.21], ["Al", -10.6, -4.2, 6.68], ["Al", -9.82, -5.67, -0.03], ["Al", -10.61, -7.05, 6.74], ["Al", -9.8, -5.7, 13.43], ["Al", -8.92, -4.29, 2.27], ["Al", -9.83, -5.7, 9.01], ["Al", -8.2, -5.68, 6.75], ["Al", -11.4, -5.66, 2.21], ["Al", -9.76, -5.69, 4.47], ["Mo", -17.1, -7.09, 8.99], ["Mo", -7.32, -1.43, 4.5], ["Mo", -9.77, -8.53, 13.45], ["Mo", -12.24, -4.27, -0.02], ["Mo", -2.46, -9.94, 4.51], ["Mo", -12.22, -7.1, 9.0], ["Mo", -2.43, -1.43, 4.45], ["Mo", -14.65, -11.36, 8.97], ["Mo", -4.87, -5.68, 4.51], ["Mo", -4.85, -8.51, 0.06], ["Mo", -17.09, -9.91, 4.55], ["Mo", -2.49, -4.26, 0.01], ["Mo", -12.24, -9.91, 4.49], ["Mo", -2.49, -7.11, 8.96], ["Mo", -4.9, -0.01, -0.01], ["Mo", -14.69, -5.67, 4.52], ["Mo", -14.67, -8.52, 0.05], ["Mo", -14.68, 2.82, 4.47], ["Mo", -7.35, -9.95, 4.47], ["Mo", -9.8, 5.63, 8.91]]}, "run_times": ["relaxations with the learned potential PET-MAD, and not DFT, 4 runs (192 atoms): 21 to 27 s each on 4 vCPUs (Intel Xeon).", "PBEsol relaxation, in VASP, 4 runs (192 atoms): 436 to 713 s each on 32 vCPUs (AMD EPYC).", "r²SCAN single point with optical matrix elements, in VASP, 6 runs (192 atoms): 635 to 1,464 s each on 32 vCPUs (AMD EPYC, Intel Xeon).", "PBEsol single point with optical matrix elements, in VASP, 6 runs (192 atoms): 429 to 1,069 s each on 32 vCPUs (AMD EPYC, Intel Xeon).", "LDA single point with optical matrix elements, in VASP, 6 runs (192 atoms): 472 to 836 s each on 32 vCPUs (AMD EPYC, Intel Xeon)."]}